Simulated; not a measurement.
{"formula": "KTlNiCl6", "space_group": "P-31c", "property": "magnetic ground state among collinear orders", "method": {"name": "r²SCAN+U+rVV10 (U = 2.4 eV on Ni)", "program": "dft", "known_error": "On oxides and halides with a U in our tests, it told rightly whether a magnet has a net moment or is an antiferromagnet in 158 of 184, missed measured ordered moments by 0.3 μB on average, and gave an order to 10 of 11 that really have none. Its competing phases and elements may have used any of our builds. Put on one zero, their energies agreed within 0.13 meV per atom in nine of ten, but about one magnetic run in fifty ended in another state."}, "notes": ["The moments are spins alone, and a site's is that within a sphere whose radius is about 0.4 of its atom's shortest bond.", "The values with spin–orbit coupling rest on a further run, with no atom moved and the spins started along c. All the others leave it out.", "In our tests on five chlorides and bromides, the gap in r²SCAN with a U was up to 1.5 eV too narrow."], "caution": "Some of these results are doubtful; see the notes after them.", "structure": {"cell": {"a": 6.488, "c": 13.462}, "sites": [["K", "2b", 0, 0, 0], ["Tl", "2c", "1/3", "2/3", 0.25], ["Ni", "2d", "2/3", "1/3", 0.25], ["Cl", "12i", 0.0219, 0.3779, 0.6441]], "relaxed_in": "r²SCAN+U+rVV10 (U = 2.4 eV on Ni)", "starting_structure": "a calculated one from the Alexandria database"}, "values": {"magnetic_order": "ferromagnetic", "kind_of_order_is_decided_in_this_method": false, "net_moment_μB_per_formula_unit": 2.0, "magnetisation_T": 0.095, "site_moments_μB": {"Ni": 1.69, "Cl": 0.04}, "with_spin_orbit": {"sizes_of_spin_moments_μB": {"Ni": 1.69}, "net_spin_moment_μB_per_formula_unit": 2.0}, "without_it_on_the_same_k_points": {"sizes_of_spin_moments_μB": {"Ni": 1.69}, "net_spin_moment_μB_per_formula_unit": 2.0}, "list_of_orders": [{"order": "spins opposed in 2/3 of the Ni–Ni pairs at 6.49 Å and 1/3 at 7.70 Å", "energy_meV_per_magnetic_atom": -0.2}, {"order": "spins opposed in 2/3 of the Ni–Ni pairs at 6.49 Å and half at 7.70 Å", "energy_meV_per_magnetic_atom": -0.1}, {"order": "spins opposed in 2/3 of the Ni–Ni pairs at 6.49 Å and 2/3 at 7.70 Å", "energy_meV_per_magnetic_atom": -0.1}, {"order": "parallel spins", "energy_meV_per_magnetic_atom": 0}]}, "ground_state": {"method": "r²SCAN+U+rVV10", "program": "dft", "energy_above_hull_meV_per_atom": 15}, "notes_on_the_results": {"notes": ["By their coarse meshes of k-points, the list's energies can be several meV off.", "The lowest orders that were compared lie within 1 meV per magnetic atom of each other, so in this method the crystal would order only below about 10 K, if at all, unless other pairs of spins couple more strongly.", "The magnetic order is undecided, since the lowest states are too close to rank with confidence. One of them has opposed spins and no net moment, and the values are for another.", "This is the lowest state found from seven collinear starts. The list's distances and energies, per Ni, are from rougher runs with fewer k-points, on the structure relaxed from parallel spins. The differences below zero are too small for those runs to tell, and the lowest had no final run. In the rougher runs, an opposed order at −0.2 meV per Ni has a gap in r²SCAN+U+rVV10 that is 0.07 eV wider than parallel spins'. The list leaves out further states, from 0.0 up."]}}